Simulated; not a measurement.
{"formula": "OsSbSe", "space_group": "P2_1/c", "property": "relaxed structure and formation energy", "method": {"name": "r²SCAN", "program": "our DFT code", "known_error": "On compounds other than oxides and halides in our tests, it missed measured formation enthalpies by 0.06 eV per atom and volumes by 1.6% on average. Its competing phases and elements may have used any of our builds. Put on one zero, their energies agreed within 0.13 meV per atom in nine of ten, but about one magnetic run in fifty ended in another state."}, "notes": ["A learned potential took the relaxation's first steps, and DFT finished it. No distortion of lower symmetry was looked for, except any that an order of spins or orbitals brings, so the crystal may be unstable against one.", "The values with spin–orbit coupling rest on a further run, with no atom moved. All the others leave it out. In our tests on six compounds, our DFT code and VASP differed by 0.01 eV per atom on average in the coupling's effect on the formation energy.", "The hull is built from a list of measured and predicted phases of these elements, in the same method. Most of those were relaxed by a learned potential and then loosely by DFT, which in a few left the potential's cell as it was.", "In our tests the cohesive energies of 22 transition metals missed by 0.4 eV per atom on average, and a compound carries its elements' errors in proportion.", "The formation energy is relative to hcp Os, rhombohedral Sb and trigonal Se.", "Our list of phases has no other structure of this formula, so none was compared.", "The gap in r²SCAN is typically 20 to 30% too narrow, by our tests.", "With spin–orbit coupling a gap in r²SCAN is usually too narrow, so it needn't be nearer the real one than the gap without."], "structure": {"cell": {"a": 6.414, "b": 6.338, "c": 6.454, "beta": 112.8}, "sites": [["Os", "4e", 0.2131, 0.0053, 0.2001], ["Sb", "4e", 0.3553, 0.635, 0.121], ["Se", "4e", 0.1502, 0.1331, 0.8175]], "relaxed_in": "r²SCAN", "before_relaxation": {"source": "a calculated one from the Materials Project", "space_group": "P2_1/c", "cell": {"a": 6.454, "b": 6.376, "c": 6.498, "beta": 112.91}, "sites": [["Os", "4e", 0.2132, 0.0046, 0.1998], ["Sb", "4e", 0.356, 0.6354, 0.1206], ["Se", "4e", 0.1505, 0.1345, 0.8178]]}}, "values": {"formation_energy_eV_per_atom": -0.241, "energy_above_hull_meV_per_atom": 0, "cohesive_energy_eV_per_atom": 4.64, "band_gap_eV": 1.24, "gap_is_direct": false, "least_direct_gap_eV": 1.38, "density_g_per_cm3": 10.74, "volume_Å3_per_atom": 20.16, "magnetic_order": "none", "formation_energy_with_spin_orbit_eV_per_atom": -0.226, "band_gap_with_spin_orbit_eV": 1.12, "least_direct_gap_with_spin_orbit_eV": 1.31, "dimensions_of_bonding": 3, "is_polar": false, "nearest_neighbours_Å": {"Os–Se": 2.45, "Os–Sb": 2.64}, "neighbours": {"Os": "3 Se (1 at 2.45, 1 at 2.48 and 1 at 2.50 Å), 3 Sb (1 at 2.64, 1 at 2.66 and 1 at 2.68 Å) and 1 Os at 2.95 Å", "Sb": "3 Os (1 at 2.64, 1 at 2.66 and 1 at 2.68 Å), 3 Se (1 at 2.74 and 2 at 3.38 Å) and 1 Sb at 3.33 Å [4 more Se at 3.68 to 3.78 Å]", "Se": "3 Os (1 at 2.45, 1 at 2.48 and 1 at 2.50 Å) and 3 Sb (1 at 2.74 and 2 at 3.38 Å)"}, "lowest_mixture_of_other_formulas": [{"formula": "Sb2Se3", "space_group": "Pnma", "share_of_atoms": 0.556, "formation_energy_eV_per_atom": -0.287, "structure_is_from": "the Materials Project"}, {"formula": "Os", "share_of_atoms": 0.278}, {"formula": "OsSb2", "space_group": "Pnnm", "share_of_atoms": 0.167, "formation_energy_eV_per_atom": -0.061, "structure_is_from": "the Materials Project"}], "energy_above_that_mixture_meV_per_atom": -71}, "measured": ["Measured: density 10.89 g/cm³ (arsenopyrite type, 298 K, X-ray density)."], "notes_on_the_results": {"notes": ["Through its 3 Se, Os shares an edge with 1 Os, and corners with 4 Os (Os–Se–Os 125 to 128°) and 9 Sb. Through its 3 Se, Sb shares an edge with 1 Sb, and corners with 9 Os and 4 Sb (Sb–Se–Sb 74 to 131°).", "The relaxed crystal is itself among the listed phases, one from the Materials Project, and the Materials Project or the COD lists a sample in its space group.", "No moments survive from a start with parallel spins.", "The band gap is indirect, from a point near k = (0.13, 0.36, 0.18) to Γ. The least direct gap lies at a point near k = (0.14, 0.32, 0.13). Here k is in the reciprocal axes of the conventional cell."]}, "run_times": {"relaxation_and_ground_state": ["Our DFT code, r²SCAN single point, 3 runs (12 atoms): from 10 s (3×3×3 k-mesh) to 36 s (180 k-points) on 4 vCPUs (AMD EPYC), summing to 62 s.", "Our DFT code, r²SCAN relaxation (12 atoms, 40 k-points, 7 steps): 23 s on 4 vCPUs (AMD EPYC).", "Our DFT code, r²SCAN single point with band energies, 2 runs (12 atoms, 40 k-points): 11 s (bands at 111 k-points) and 12 s (bands at 82 k-points) on 16 vCPUs (AMD EPYC).", "Our DFT code, r²SCAN single point with band energies, 4 runs (12 atoms, 40 k-points): from 9 s (bands at 8 k-points) to 16 s (bands at 25 k-points) on 4 vCPUs (AMD EPYC), summing to 48 s.", "Our DFT code, r²SCAN+SOC single point with band energies, 2 runs (12 atoms, 3×3×3 k-mesh): 10 s (with a search for the band edges over many further k-points) and 12 s (bands at 15 k-points) on 16 vCPUs (AMD EPYC).", "Together these used 21 vCPU-minutes."]}}